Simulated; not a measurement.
{"formula": "Cs3RbAu4", "space_group": "Pmmm", "property": "orbital make-up of the electronic states", "method": {"name": "r²SCAN, with Löwdin's projections of the states", "program": "our DFT code", "known_error": "In our tests on 61 crystals, our DFT code and VASP agreed within 0.05 eV on a centre and 1 point on a share nine times in ten, but another choice of orbitals often changes a share by 10 to 60% of itself, and typically moves a centre by 0.1 eV, or by 0.3 for an early metal's d and 0.7 for a metal's p."}, "notes": ["Our DFT code projects the states on free atoms' orbitals, made orthogonal by Löwdin's method, and our own script averages over energy, so counts and shares are approximate.", "A shell's centre is the mean energy of the middle 80% of its filled states, over all its element's atoms, and its marks are the means around their 10% and 90% points. Its count includes its share of the bonds, so a formally empty shell has one too.", "Energies are from the valence-band top, and states are counted down to −12 eV, or −17 for Cs 5p and Rb 4p. A shell may have gaps between its marks, so its centre is a mean and needn't be a level. Weight in a distant band can pull a mark far out, and the centre too.", "The shares of the highest filled and the lowest empty state are means over any states that are degenerate with them. Those within 0.3 eV can differ, since a flatter band nearby can outweigh that state.", "The empty d shell of Cs isn't projected on, so the other atoms' shares take in part of that weight.", "These states are calculated without spin–orbit coupling, which would split Au 5d, Cs 5p and Rb 4p.", "The remaining notes are on the crystal's structure and ground state.", "In an intermetallic compound, boride, carbide or silicide of a transition metal, the gap in r²SCAN can be too wide as well as too narrow."], "caution": "Some of these results are doubtful; see the notes after them.", "values": {"filled_shells": {"Cs 5p": {"electrons_per_atom": 6.0, "centre_eV": -8.77, "lower_mark_eV": -9.1, "upper_mark_eV": -8.5}, "Rb 4p": {"electrons_per_atom": 6.0, "centre_eV": -11.37, "lower_mark_eV": -11.4, "upper_mark_eV": -11.3}, "Au 5d": {"electrons_per_atom": 9.9, "centre_eV": -2.38, "lower_mark_eV": -2.6, "upper_mark_eV": -2.2}}, "shares_within_0.3_eV_of_the_valence_band_top_percent": {"the rest": 100}, "shares_within_0.3_eV_of_the_conduction_band_bottom_percent": {"the rest": 100}, "shares_of_the_highest_filled_state_percent": {"the rest": 100}, "shares_of_the_lowest_empty_state_percent": {"the rest": 100}}, "structure": {"cell": {"a": 4.231, "b": 5.992, "c": 11.965}, "sites": [["Cs", "1a", 0, 0, 0], ["Cs", "2r", 0, 0.5, 0.2518], ["Rb", "1c", 0, 0, 0.5], ["Au", "1f", 0.5, 0.5, 0], ["Au", "1h", 0.5, 0.5, 0.5], ["Au", "2s", 0.5, 0, 0.2583]], "relaxed_in": "r²SCAN", "starting_structure": "a calculated one from the Alexandria database"}, "ground_state": {"method": "r²SCAN", "program": "our DFT code", "energy_above_hull_meV_per_atom": 14, "magnetic_order": "none"}, "notes_on_the_results": {"notes": ["The highest energy at which Cs 5p holds most of the states is −8.33 eV, and the next band begins 5.15 eV above that. The highest energy at which Rb 4p holds most of the states is −11.18 eV, and the next band begins 1.85 eV above that.", "The rest of the states lies in shells that aren't named, such as most elements' outer s, or in no orbital, as between the atoms. At the valence-band top and conduction-band bottom it is so large that the named shells are a poor description. Most metals' empty p shells aren't projected on, so their neighbours' counts and shares take in part of that weight."]}, "run_times": {"this_property": ["Our DFT code, r²SCAN single point with density of states (8 atoms, 90 k-points, 650-point k-mesh for the density of states): 33 s on 16 vCPUs (Intel Xeon)."]}}